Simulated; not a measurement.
{"formula": "Hf5IrZn4", "space_group": "P4/mmm", "property": "plasma frequency and Fermi velocity", "method": {"name": "r²SCAN", "program": "The DFT code and BoltzTraP2 26.3.1", "known_error": "In our tests on 28 metals, its plasma frequencies missed the measured ones by 13% in the median and were mostly too high, most of all in the magnets Fe and FeSn, at 1.7 and 2.6 times the measured."}, "notes": ["BoltzTraP2 interpolated the bands from 1890 irreducible k-points. The sums over the Fermi surface are at 300 K, without spin–orbit coupling. The plasma frequency is Drude's, unscreened. All electrons are taken to have one mean free path λ, which isn't calculated. Correlations that make electrons heavier are left out."], "structure": {"cell": {"a": 3.307, "c": 16.094}, "sites": [["Hf", "1a", 0, 0, 0], ["Hf", "2g", 0, 0, 0.2009], ["Hf", "2g", 0, 0, 0.4026], ["Ir", "1d", 0.5, 0.5, 0.5], ["Zn", "2h", 0.5, 0.5, 0.1], ["Zn", "2h", 0.5, 0.5, 0.3003]], "relaxed_in": "r²SCAN", "starting_structure": "a calculated one from the Alexandria database"}, "values": {"plasma_frequency_eV": 2.76, "rms_fermi_velocity_1e5_m_per_s": 3.81, "resistivity_times_mean_free_path_1e-16_ohm_m2": 26.8, "lowest_plasma_frequency_eV": 1.74, "highest_plasma_frequency_eV": 3.14, "resistivity_times_mean_free_path_along_best_axis_1e-16_ohm_m2": 21.3, "resistivity_times_mean_free_path_along_worst_axis_1e-16_ohm_m2": 55.8}, "ground_state": {"method": "r²SCAN", "program": "dft", "energy_above_hull_meV_per_atom": 45, "magnetic_order": "none"}, "notes_on_the_results": {"notes": ["The plasma frequency is 3.14 eV in the ab plane and 1.74 along c, with a root mean square of 2.76. On their own k-mesh, these sums have 0.35 states per eV and atom at the Fermi level.", "The resistivity times λ is 21.3 × 10⁻¹⁶ Ω m² in the ab plane and 55.8 along c, with a harmonic mean of 26.8."]}, "run_times": {"this_property": ["r²SCAN single point with band energies (10 atoms, 288 k-points, bands at 56 k-points): 15 s on 4 vCPUs (AMD EPYC).", "r²SCAN single point with band energies, 9 runs (10 atoms, 288 k-points): from 13 s (bands at 128 k-points) to 33 s (bands at 320 k-points) on 16 vCPUs, summing to 3.5 min.", "BoltzTraP2, band interpolation and Boltzmann transport, 5 runs (10 atoms, 7 bands): from 3 s (56 irreducible k-points) to 24 s (1,890 irreducible k-points) on 4 vCPUs (Intel Xeon), summing to 40 s.", "Together these used 60 vCPU-minutes."]}}